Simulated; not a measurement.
{"formula": "Ho2RuB6", "space_group": "Pbam", "property": "orbital make-up of the electronic states", "method": {"name": "r²SCAN, with Löwdin's projections of the states", "program": "our DFT code", "known_error": "In our tests on 61 crystals, our DFT code and VASP agreed within 0.05 eV on a centre and 1 point on a share nine times in ten, but another choice of orbitals often changes a share by 10 to 60% of itself, and typically moves a centre by 0.1 eV, or by 0.3 for an early metal's d and 0.7 for a metal's p."}, "notes": ["Our DFT code projects the states on free atoms' orbitals, made orthogonal by Löwdin's method, and our own script averages over energy, so counts and shares are approximate.", "A shell's centre is the mean energy of the middle 80% of its filled states, over all its element's atoms, and its marks are the means around their 10% and 90% points. Its count includes its share of the bonds, so a formally empty shell has one too.", "Energies are from the Fermi level, and states are counted down to −12 eV, or −17 for Ho 5d and B 2p. A shell may have gaps between its marks, so its centre is a mean and needn't be a level. Weight in a distant band can pull a mark far out, and the centre too.", "Densities of states are of both spins, and are converged to about 5%, except beside narrow peaks and in dips. Those at the Fermi level are averaged over about 0.1 eV, so beside a steep edge they take in its tail.", "The rest of the states lies in shells that aren't named, such as most elements' outer s, or in no orbital, as between the atoms. Most metals' empty p shells aren't projected on, so their neighbours' counts and shares take in part of that weight.", "The d shell of Ho is wide enough to take in part of the neighbours' states, so its weight in the filled states and at the Fermi level can be too high.", "The remaining notes are on the crystal's structure and ground state.", "Ho is calculated as trivalent, with its 4f electrons held in the core, so their moment and levels are left out. Its PAW file is pslibrary's, regenerated with an added f projector that was set by agreement with VASP."], "structure": {"cell": {"a": 9.098, "b": 11.461, "c": 3.64}, "sites": [["Ho", "4g", 0.0562, 0.1272, 0], ["Ho", "4g", 0.1777, 0.4141, 0], ["Ru", "4g", 0.1378, 0.6789, 0], ["B", "4h", 0.0166, 0.2872, 0.5], ["B", "4h", 0.0537, 0.5672, 0.5], ["B", "4h", 0.1104, 0.9695, 0.5], ["B", "4h", 0.132, 0.8147, 0.5], ["B", "4h", 0.2093, 0.2336, 0.5], ["B", "4h", 0.2476, 0.58, 0.5]], "relaxed_in": "r²SCAN", "starting_structure": "a calculated one from the Materials Project"}, "values": {"filled_shells": {"Ho 5d": {"electrons_per_atom": 2.0, "centre_eV": -4.18, "lower_mark_eV": -9.7, "upper_mark_eV": -1.3}, "Ru 4d": {"electrons_per_atom": 7.0, "centre_eV": -3.42, "lower_mark_eV": -6.7, "upper_mark_eV": -1.6}, "B 2p": {"electrons_per_atom": 2.5, "centre_eV": -4.44, "lower_mark_eV": -9.1, "upper_mark_eV": -1.7}}, "states_at_the_fermi_level_per_eV_per_atom": 0.085, "mean_states_per_eV_per_atom_in_ranges_from_the_fermi_level": {"−1.5 to 0 eV": 0.17, "−0.3 to 0 eV": 0.058, "0 to 0.3 eV": 0.15, "0 to 1.5 eV": 0.25}, "shares_at_the_fermi_level_percent": {"Ho 5d": 50, "B 2p": 26, "Ru 4d": 19, "the rest": 5}, "states_at_the_fermi_level_per_eV_per_atom_of_its_element": {"Ho 5d": 0.19, "Ru 4d": 0.15, "B 2p": 0.033}}, "ground_state": {"method": "r²SCAN", "program": "our DFT code", "energy_above_hull_meV_per_atom": 0, "magnetic_order_without_4f_moments": "none"}, "notes_on_the_results": {"notes": ["Within 1.5 eV of the Fermi level the density of states, per eV and atom and averaged over about 0.1 eV, is highest (0.38) at −1.40 eV. Within 1.5 eV of the Fermi level it is lowest (0.053) at −0.20 eV."]}, "run_times": {"this_property": ["Our DFT code, r²SCAN single point with density of states (36 atoms, 120 k-points, 864-point k-mesh for the density of states): 1.8 min on 16 vCPUs (AMD EPYC)."]}}